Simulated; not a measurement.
{"material": "amorphous Ge₀.₆Ti₀.₄O₂ on GaN", "family": "amorphous insulators on GaN and silicon carbide", "design": {"channel": "GaN", "host": "Ge", "guest": "Ti", "share": 0.4, "nitrogen": 0}, "what": "one periodic stack of amorphous Ge₀.₆Ti₀.₄O₂ and GaN(0001), with two interfaces", "formula": "Ga120Ti16Ge24H18N120O89", "method": "Quenched from the melt with the learned potential PET-MAD, and partly relaxed in r²SCAN with the channel's inner planes held. The barriers use this stack's line-up, HSE06 edges for the channel, and dielectric-dependent PBE0 edges for the vibrating glass. The channel is two mirrored halves, whose backs are capped with hydrogen and face each other across a gap.", "check_against_measurements": {"summary": "Barriers for holes were compared with 18 photoemission values from three groups, mostly of simple oxides on GaN. A change of insulator within one group's values was 0.63 eV off, against 1.03 eV for predicting no change, but among the metal oxides alone it was hardly better than predicting no change. Barriers for electrons failed the same check (1.6 eV off, no better than no change), and oxynitrides, the interface's own dipole and the other properties are unchecked.", "properties": {"barrier for holes": {"bar": "missed, with an error in a change of 0.63 eV, where 0.5 was allowed and predicting no change gives 1.03", "least_change_taken_as_resolved": "0.65 eV"}}, "failed": {"barrier for electrons": "an error in a change of 1.63 eV, against a bar of 0.50 and 1.60 for predicting no change"}}, "known_limit": "Against 12 measured cases on GaN and SiC, ten of this method's conduction edges were within about 0.8 eV, as often high as low. MgO's was about 3 eV too low, and that of an oxide of Al and Ti 1.5 eV too high. So a change in the barrier for electrons between insulators was no better than predicting none.", "caveats": ["By our own rule, a cell is partly crystallised if its cations' strongest Bragg peak is over half a perfect crystal's. Glassy ones have 0.15 to 0.4 of it, and some lie between.", "The hybrid's gaps of these glasses can miss those of real films by about 2 eV either way. Silica's is 9.9 eV against a measured 8.9 (Afanas'ev and Stesmans, 2000), and MgO's barriers on GaN are 2.3 eV for holes and 0.1 for electrons, against a measured 1.2 and 2.8 (Supardan and colleagues, 2019)."], "quench_ps": 14.7, "partly_crystallised": false, "strongest_bragg_peak_of_the_cations": 0.195, "barriers_ev": {"electrons": 1.231, "holes": 2.155}, "r2scan_gap_at_one_k_point_ev": 1.92, "largest_force_left_ev_angstrom": 0.039, "structure_from_learned_potential": {"lattice_angstrom": [[9.567, 5.524, 0.0], [-9.567, 5.524, 0.0], [0.0, 0.0, 48.126]], "sites_fractional": [["Ga", 0.0016, 0.4968, 0.5841], ["Ga", 0.1662, 0.8316, 0.5818], ["Ga", 0.0013, 0.9994, 0.5816], ["Ga", 0.1698, 0.3318, 0.5845], ["Ga", 0.3347, 0.6667, 0.5825], ["Ga", 0.3324, 0.1673, 0.5816], ["Ga", 0.498, 0.4994, 0.5854], ["Ga", 0.6733, 0.8357, 0.5806], ["Ga", 0.5005, 0.9968, 0.5804], ["Ga", 0.6605, 0.3247, 0.585], ["Ga", 0.8341, 0.6631, 0.5842], ["Ga", 0.8367, 0.1688, 0.5826], ["N", 0.1674, 0.6659, 0.5696], ["N", 0.3338, 0.9982, 0.5693], ["N", 0.1664, 0.1669, 0.5686], ["N", 0.3339, 0.4997, 0.57], ["N", 0.5022, 0.8322, 0.5683], ["N", 0.5001, 0.3346, 0.5702], ["N", 0.6676, 0.6632, 0.5707], ["N", 0.8383, 0.0043, 0.5688], ["N", 0.6668, 0.1641, 0.5694], ["N", 0.8299, 0.4917, 0.5711], ["N", 0.9984, 0.8296, 0.5689], ["N", 0.0059, 0.3351, 0.5699], ["Ga", 0.1666, 0.6662, 0.5292], ["Ga", 0.333, 0.9996, 0.5287], ["Ga", 0.1664, 0.1673, 0.5288], ["Ga", 0.3334, 0.4994, 0.5297], ["Ga", 0.4999, 0.8328, 0.5284], ["Ga", 0.5006, 0.3343, 0.5297], ["Ga", 0.6666, 0.665, 0.5297], ["Ga", 0.8344, 0.0013, 0.5287], ["Ga", 0.6672, 0.1672, 0.529], ["Ga", 0.8328, 0.4985, 0.5302], ["Ga", 0.9993, 0.8325, 0.5289], ["Ga", 0.0018, 0.3342, 0.5296], ["N", 0.0, 0.5, 0.5157], ["N", 0.1667, 0.8333, 0.5157], ["N", 0.0, 0.0, 0.5157], ["N", 0.1667, 0.3333, 0.5157], ["N", 0.3333, 0.6667, 0.5157], ["N", 0.3333, 0.1667, 0.5157], ["N", 0.5, 0.5, 0.5157], ["N", 0.6667, 0.8333, 0.5157], ["N", 0.5, 0.0, 0.5157], ["N", 0.6667, 0.3333, 0.5157], ["N", 0.8333, 0.6667, 0.5157], ["N", 0.8333, 0.1667, 0.5157], ["Ga", 0.0, 0.5, 0.4751], ["Ga", 0.1667, 0.8333, 0.4751], ["Ga", 0.0, 0.0, 0.4751], ["Ga", 0.1667, 0.3333, 0.4751], ["Ga", 0.3333, 0.6667, 0.4751], ["Ga", 0.3333, 0.1667, 0.4751], ["Ga", 0.5, 0.5, 0.4751], ["Ga", 0.6667, 0.8333, 0.4751], ["Ga", 0.5, 0.0, 0.4751], ["Ga", 0.6667, 0.3333, 0.4751], ["Ga", 0.8333, 0.6667, 0.4751], ["Ga", 0.8333, 0.1667, 0.4751], ["N", 0.1667, 0.6667, 0.4618], ["N", 0.3333, 1.0, 0.4618], ["N", 0.1667, 0.1667, 0.4618], ["N", 0.3333, 0.5, 0.4618], ["N", 0.5, 0.8333, 0.4618], ["N", 0.5, 0.3333, 0.4618], ["N", 0.6667, 0.6667, 0.4618], ["N", 0.8333, 1.0, 0.4618], ["N", 0.6667, 0.1667, 0.4618], ["N", 0.8333, 0.5, 0.4618], ["N", 0.0, 0.8333, 0.4618], ["N", 1.0, 0.3333, 0.4618], ["Ga", 0.1667, 0.6667, 0.4211], ["Ga", 0.3333, 1.0, 0.4211], ["Ga", 0.1667, 0.1667, 0.4211], ["Ga", 0.3333, 0.5, 0.4211], ["Ga", 0.5, 0.8333, 0.4211], ["Ga", 0.5, 0.3333, 0.4211], ["Ga", 0.6667, 0.6667, 0.4211], ["Ga", 0.8333, 1.0, 0.4211], ["Ga", 0.6667, 0.1667, 0.4211], ["Ga", 0.8333, 0.5, 0.4211], ["Ga", 0.0, 0.8333, 0.4211], ["Ga", 1.0, 0.3333, 0.4211], ["N", 0.0, 0.5, 0.4078], ["N", 0.1667, 0.8333, 0.4078], ["N", 0.0, 0.0, 0.4078], ["N", 0.1667, 0.3333, 0.4078], ["N", 0.3333, 0.6667, 0.4078], ["N", 0.3333, 0.1667, 0.4078], ["N", 0.5, 0.5, 0.4078], ["N", 0.6667, 0.8333, 0.4078], ["N", 0.5, 0.0, 0.4078], ["N", 0.6667, 0.3333, 0.4078], ["N", 0.8333, 0.6667, 0.4078], ["N", 0.8333, 0.1667, 0.4078], ["Ga", 0.0, 0.5, 0.3671], ["Ga", 0.1667, 0.8333, 0.3671], ["Ga", 0.0, 0.0, 0.3671], ["Ga", 0.1667, 0.3333, 0.3671], ["Ga", 0.3333, 0.6667, 0.3671], ["Ga", 0.3333, 0.1667, 0.3671], ["Ga", 0.5, 0.5, 0.3671], ["Ga", 0.6667, 0.8333, 0.3671], ["Ga", 0.5, 0.0, 0.3671], ["Ga", 0.6667, 0.3333, 0.3671], ["Ga", 0.8333, 0.6667, 0.3671], ["Ga", 0.8333, 0.1667, 0.3671], ["N", 0.1667, 0.6667, 0.3538], ["N", 0.3333, 1.0, 0.3538], ["N", 0.1667, 0.1667, 0.3538], ["N", 0.3333, 0.5, 0.3538], ["N", 0.5, 0.8333, 0.3538], ["N", 0.5, 0.3333, 0.3538], ["N", 0.6667, 0.6667, 0.3538], ["N", 0.8333, 1.0, 0.3538], ["N", 0.6667, 0.1667, 0.3538], ["N", 0.8333, 0.5, 0.3538], ["N", 0.0, 0.8333, 0.3538], ["N", 1.0, 0.3333, 0.3538], ["H", 0.3333, 1.0, 0.3326], ["H", 0.1667, 0.1667, 0.3326], ["H", 0.3333, 0.5, 0.3326], ["H", 0.5, 0.8333, 0.3326], ["H", 0.6667, 0.6667, 0.3326], ["H", 0.6667, 0.1667, 0.3326], ["H", 0.8333, 0.5, 0.3326], ["H", 0.0, 0.8333, 0.3326], ["H", 1.0, 0.3333, 0.3326], ["Ga", 0.9906, 0.4948, 0.0011], ["Ga", 0.1655, 0.8302, 0.0058], ["Ga", 0.9993, 0.0042, 0.9978], ["Ga", 0.1601, 0.3375, 0.0003], ["Ga", 0.3334, 0.666, 0.9986], ["Ga", 0.3286, 0.1679, 0.0004], ["Ga", 0.4985, 0.5062, 0.9997], ["Ga", 0.6679, 0.8335, 0.0013], ["Ga", 0.4964, 0.9977, 0.0005], ["Ga", 0.6588, 0.3293, 0.9997], ["Ga", 0.8275, 0.6614, 0.002], ["Ga", 0.8266, 0.1636, 0.0006], ["N", 0.1599, 0.6607, 0.0138], ["N", 0.3289, 0.9997, 0.0141], ["N", 0.1622, 0.1695, 0.0127], ["N", 0.3288, 0.5009, 0.0136], ["N", 0.4993, 0.8325, 0.0131], ["N", 0.4947, 0.3363, 0.0129], ["N", 0.6663, 0.6677, 0.0147], ["N", 0.8359, 0.002, 0.0139], ["N", 0.661, 0.1647, 0.014], ["N", 0.8262, 0.4939, 0.0142], ["N", 0.998, 0.8341, 0.012], ["N", 0.9928, 0.3319, 0.0141], ["Ga", 0.1662, 0.6644, 0.0545], ["Ga", 0.3343, 0.0013, 0.0547], ["Ga", 0.1656, 0.1671, 0.0534], ["Ga", 0.333, 0.5003, 0.0537], ["Ga", 0.5, 0.8331, 0.0537], ["Ga", 0.4998, 0.3346, 0.0536], ["Ga", 0.666, 0.6666, 0.0545], ["Ga", 0.8342, 0.0007, 0.0539], ["Ga", 0.6666, 0.1669, 0.054], ["Ga", 0.8323, 0.4984, 0.0543], ["Ga", 0.9986, 0.8341, 0.0541], ["Ga", 0.9991, 0.3328, 0.0542], ["N", 0.0, 0.5, 0.0673], ["N", 0.1667, 0.8333, 0.0673], ["N", 0.0, 0.0, 0.0673], ["N", 0.1667, 0.3333, 0.0673], ["N", 0.3333, 0.6667, 0.0673], ["N", 0.3333, 0.1667, 0.0673], ["N", 0.5, 0.5, 0.0673], ["N", 0.6667, 0.8333, 0.0673], ["N", 0.5, 0.0, 0.0673], ["N", 0.6667, 0.3333, 0.0673], ["N", 0.8333, 0.6667, 0.0673], ["N", 0.8333, 0.1667, 0.0673], ["Ga", 0.0, 0.5, 0.1079], ["Ga", 0.1667, 0.8333, 0.1079], ["Ga", 0.0, 0.0, 0.1079], ["Ga", 0.1667, 0.3333, 0.1079], ["Ga", 0.3333, 0.6667, 0.1079], ["Ga", 0.3333, 0.1667, 0.1079], ["Ga", 0.5, 0.5, 0.1079], ["Ga", 0.6667, 0.8333, 0.1079], ["Ga", 0.5, 0.0, 0.1079], ["Ga", 0.6667, 0.3333, 0.1079], ["Ga", 0.8333, 0.6667, 0.1079], ["Ga", 0.8333, 0.1667, 0.1079], ["N", 0.1667, 0.6667, 0.1212], ["N", 0.3333, 1.0, 0.1212], ["N", 0.1667, 0.1667, 0.1212], ["N", 0.3333, 0.5, 0.1212], ["N", 0.5, 0.8333, 0.1212], ["N", 0.5, 0.3333, 0.1212], ["N", 0.6667, 0.6667, 0.1212], ["N", 0.8333, 1.0, 0.1212], ["N", 0.6667, 0.1667, 0.1212], ["N", 0.8333, 0.5, 0.1212], ["N", 0.0, 0.8333, 0.1212], ["N", 1.0, 0.3333, 0.1212], ["Ga", 0.1667, 0.6667, 0.1619], ["Ga", 0.3333, 1.0, 0.1619], ["Ga", 0.1667, 0.1667, 0.1619], ["Ga", 0.3333, 0.5, 0.1619], ["Ga", 0.5, 0.8333, 0.1619], ["Ga", 0.5, 0.3333, 0.1619], ["Ga", 0.6667, 0.6667, 0.1619], ["Ga", 0.8333, 1.0, 0.1619], ["Ga", 0.6667, 0.1667, 0.1619], ["Ga", 0.8333, 0.5, 0.1619], ["Ga", 0.0, 0.8333, 0.1619], ["Ga", 1.0, 0.3333, 0.1619], ["N", 0.0, 0.5, 0.1752], ["N", 0.1667, 0.8333, 0.1752], ["N", 0.0, 0.0, 0.1752], ["N", 0.1667, 0.3333, 0.1752], ["N", 0.3333, 0.6667, 0.1752], ["N", 0.3333, 0.1667, 0.1752], ["N", 0.5, 0.5, 0.1752], ["N", 0.6667, 0.8333, 0.1752], ["N", 0.5, 0.0, 0.1752], ["N", 0.6667, 0.3333, 0.1752], ["N", 0.8333, 0.6667, 0.1752], ["N", 0.8333, 0.1667, 0.1752], ["Ga", 0.0, 0.5, 0.2159], ["Ga", 0.1667, 0.8333, 0.2159], ["Ga", 0.0, 0.0, 0.2159], ["Ga", 0.1667, 0.3333, 0.2159], ["Ga", 0.3333, 0.6667, 0.2159], ["Ga", 0.3333, 0.1667, 0.2159], ["Ga", 0.5, 0.5, 0.2159], ["Ga", 0.6667, 0.8333, 0.2159], ["Ga", 0.5, 0.0, 0.2159], ["Ga", 0.6667, 0.3333, 0.2159], ["Ga", 0.8333, 0.6667, 0.2159], ["Ga", 0.8333, 0.1667, 0.2159], ["N", 0.1667, 0.6667, 0.2292], ["N", 0.3333, 1.0, 0.2292], ["N", 0.1667, 0.1667, 0.2292], ["N", 0.3333, 0.5, 0.2292], ["N", 0.5, 0.8333, 0.2292], ["N", 0.5, 0.3333, 0.2292], ["N", 0.6667, 0.6667, 0.2292], ["N", 0.8333, 1.0, 0.2292], ["N", 0.6667, 0.1667, 0.2292], ["N", 0.8333, 0.5, 0.2292], ["N", 0.0, 0.8333, 0.2292], ["N", 1.0, 0.3333, 0.2292], ["H", 0.3333, 1.0, 0.2504], ["H", 0.1667, 0.1667, 0.2504], ["H", 0.3333, 0.5, 0.2504], ["H", 0.5, 0.8333, 0.2504], ["H", 0.6667, 0.6667, 0.2504], ["H", 0.6667, 0.1667, 0.2504], ["H", 0.8333, 0.5, 0.2504], ["H", 0.0, 0.8333, 0.2504], ["H", 1.0, 0.3333, 0.2504], ["O", 0.4835, 0.4964, 0.6236], ["O", 0.2577, 0.328, 0.7347], ["O", 0.1189, 0.0381, 0.6715], ["Ge", 0.3857, 0.6656, 0.6818], ["O", 0.1721, 0.5538, 0.9189], ["O", 0.9962, 0.0632, 0.7182], ["O", 0.8627, 0.6654, 0.8263], ["O", 0.2978, 0.7543, 0.6905], ["Ti", 0.1897, 0.1148, 0.9334], ["O", 0.2665, 0.0836, 0.7732], ["O", 0.7925, 0.4893, 0.9116], ["O", 0.366, 0.6948, 0.6201], ["Ge", 0.7944, 0.1561, 0.9281], ["O", 0.7293, 0.7245, 0.9217], ["Ti", 0.8876, 0.6569, 0.7465], ["O", 0.5787, 0.3092, 0.8769], ["O", 0.6743, 0.1283, 0.6635], ["O", 0.7167, 0.8687, 0.9647], ["O", 0.5429, 0.2829, 0.7616], ["O", 0.1104, 0.9627, 0.9106], ["O", 0.1523, 0.3737, 0.9634], ["O", 0.0738, 0.7581, 0.8729], ["O", 0.1469, 0.8273, 0.6215], ["O", 0.7532, 0.3519, 0.8052], ["O", 0.2943, 0.2417, 0.8634], ["Ti", 0.3613, 0.5142, 0.7387], ["O", 0.8156, 0.0264, 0.8226], ["Ge", 0.1363, 0.8188, 0.9061], ["O", 0.3719, 0.1503, 0.914], ["O", 0.7483, 0.5648, 0.772], ["O", 0.0146, 0.0071, 0.9584], ["Ge", 0.4018, 0.1849, 0.878], ["O", 0.3033, 0.8429, 0.9126], ["O", 0.6604, 0.585, 0.8684], ["O", 0.0423, 0.5383, 0.8303], ["O", 0.8383, 0.412, 0.6661], ["O", 0.6827, 0.8661, 0.618], ["Ti", 0.8747, 0.1285, 0.7909], ["Ge", 0.3308, 0.4076, 0.643], ["O", 0.4822, 0.6356, 0.7093], ["Ge", 0.6462, 0.401, 0.7867], ["O", 0.4897, 0.7904, 0.7727], ["O", 0.8919, 0.8674, 0.8638], ["Ge", 0.5253, 0.829, 0.6314], ["O", 0.9406, 0.3085, 0.9152], ["O", 0.2159, 0.4491, 0.8675], ["O", 0.0283, 0.5281, 0.6221], ["Ti", 0.5116, 0.1577, 0.9417], ["O", 0.9524, 0.1845, 0.6722], ["Ge", 0.8814, 0.5708, 0.9417], ["O", 0.6391, 0.1468, 0.9187], ["O", 0.8133, 0.0176, 0.9155], ["Ti", 0.8552, 0.2563, 0.6544], ["O", 0.3029, 0.1364, 0.6188], ["Ge", 0.174, 0.2828, 0.8782], ["O", 0.7901, 0.7247, 0.7263], ["O", 0.9793, 0.5341, 0.7711], ["Ti", 0.3302, 0.9078, 0.8336], ["Ge", 0.5524, 0.6221, 0.9323], ["O", 0.4762, 0.0174, 0.9638], ["O", 0.4661, 0.5383, 0.769], ["Ti", 0.0027, 0.8094, 0.8438], ["O", 0.5829, 0.2978, 0.6976], ["Ge", 0.9357, 0.4425, 0.8025], ["O", 0.8176, 0.8798, 0.6791], ["Ge", 0.4095, 0.2113, 0.6862], ["O", 0.7118, 0.0728, 0.7732], ["Ge", 0.0007, 0.6598, 0.6344], ["O", 0.8311, 0.4903, 0.7232], ["O", 0.05, 0.9956, 0.8253], ["Ti", 0.6754, 0.6012, 0.8315], ["Ge", 0.5466, 0.1291, 0.6422], ["O", 0.8355, 0.178, 0.9634], ["Ge", 0.9312, 0.0208, 0.8464], ["O", 0.4922, 0.5824, 0.9663], ["O", 0.4694, 0.7093, 0.9183], ["O", 0.8517, 0.6545, 0.622], ["O", 0.5133, 0.4607, 0.9169], ["O", 0.0664, 0.4947, 0.7006], ["Ge", 0.5316, 0.9638, 0.7761], ["O", 0.4991, 0.9771, 0.6209], ["O", 0.0171, 0.094, 0.7764], ["Ti", 0.0399, 0.4809, 0.7382], ["O", 0.3669, 0.0342, 0.8605], ["Ge", 0.116, 0.6724, 0.6957], ["O", 0.2866, 0.5095, 0.6652], ["O", 0.0753, 0.7021, 0.7293], ["O", 0.1756, 0.2496, 0.9141], ["O", 0.9706, 0.3032, 0.8032], ["O", 0.7989, 0.6229, 0.9651], ["Ti", 0.2142, 0.5676, 0.841], ["Ge", 0.4712, 0.6549, 0.7943], ["Ti", 0.1583, 0.0007, 0.6363], ["O", 0.4684, 0.9817, 0.8082], ["O", 0.6236, 0.309, 0.9622], ["O", 0.3269, 0.1293, 0.7175], ["O", 0.0049, 0.1734, 0.8655], ["Ge", 0.7446, 0.4454, 0.6908], ["O", 0.5405, 0.7957, 0.6667], ["Ge", 0.97, 0.0425, 0.6818], ["O", 0.7014, 0.5738, 0.6804], ["Ti", 0.0768, 0.1972, 0.7424], ["O", 0.6068, 0.7096, 0.8181], ["O", 0.3974, 0.0793, 0.6634], ["Ti", 0.1001, 0.9687, 0.7883], ["Ti", 0.8326, 0.8979, 0.9377], ["O", 0.0289, 0.7091, 0.6698], ["O", 0.3553, 0.3189, 0.6716], ["O", 0.0121, 0.9872, 0.6194], ["O", 0.8498, 0.2196, 0.619], ["Ge", 0.6422, 0.4686, 0.8944], ["O", 0.983, 0.2928, 0.7453], ["O", 0.3124, 0.1535, 0.9625], ["Ti", 0.6973, 0.7182, 0.6957], ["O", 0.1827, 0.3212, 0.6224], ["O", 0.0391, 0.7204, 0.9346], ["Ge", 0.0606, 0.4148, 0.94], ["O", 0.4484, 0.9987, 0.7492], ["O", 0.9915, 0.8217, 0.7692], ["Ge", 0.3198, 0.7097, 0.9298], ["O", 0.2281, 0.5538, 0.7467], ["O", 0.5655, 0.4333, 0.8152], ["O", 0.6047, 0.2751, 0.6216], ["O", 0.3024, 0.7214, 0.9653], ["O", 0.9592, 0.4797, 0.9608], ["O", 0.3152, 0.7517, 0.8495], ["O", 0.3097, 0.5648, 0.8111], ["Ge", 0.4016, 0.1284, 0.7492], ["O", 0.1624, 0.8643, 0.817]]}, "structure_after_r2scan": {"lattice_angstrom": [[9.567, 5.524, 0.0], [-9.567, 5.524, 0.0], [0.0, 0.0, 48.126]], "sites_fractional": [["Ga", 0.0026, 0.4972, 0.5836], ["Ga", 0.1676, 0.8319, 0.5813], ["Ga", 0.0026, 0.9992, 0.5815], ["Ga", 0.1718, 0.3319, 0.5848], ["Ga", 0.3355, 0.666, 0.5822], ["Ga", 0.3333, 0.1669, 0.5814], ["Ga", 0.4996, 0.4992, 0.5852], ["Ga", 0.674, 0.8355, 0.5804], ["Ga", 0.5012, 0.9964, 0.5799], ["Ga", 0.6617, 0.3246, 0.5848], ["Ga", 0.8354, 0.6631, 0.5842], ["Ga", 0.8381, 0.1686, 0.5826], ["N", 0.1687, 0.6662, 0.5694], ["N", 0.3349, 0.9984, 0.569], ["N", 0.1676, 0.167, 0.5687], ["N", 0.3352, 0.4993, 0.57], ["N", 0.5029, 0.8319, 0.5681], ["N", 0.5015, 0.3342, 0.5702], ["N", 0.6689, 0.6633, 0.5707], ["N", 0.8395, 0.0041, 0.5688], ["N", 0.6684, 0.164, 0.5694], ["N", 0.8308, 0.4919, 0.571], ["N", 0.9996, 0.8297, 0.5689], ["N", 0.0072, 0.3349, 0.5701], ["Ga", 0.1669, 0.6663, 0.529], ["Ga", 0.3331, 0.9998, 0.5286], ["Ga", 0.1665, 0.1675, 0.5289], ["Ga", 0.3334, 0.4993, 0.5296], ["Ga", 0.4999, 0.8327, 0.5282], ["Ga", 0.5008, 0.3343, 0.5296], ["Ga", 0.6668, 0.665, 0.5297], ["Ga", 0.8347, 0.0014, 0.5287], ["Ga", 0.6675, 0.1673, 0.529], ["Ga", 0.8327, 0.4986, 0.5301], ["Ga", 0.9993, 0.8325, 0.5289], ["Ga", 0.0021, 0.3342, 0.5296], ["N", 0.0, 0.5, 0.5157], ["N", 0.1667, 0.8333, 0.5157], ["N", 0.0, 0.0, 0.5157], ["N", 0.1667, 0.3333, 0.5157], ["N", 0.3333, 0.6667, 0.5157], ["N", 0.3333, 0.1667, 0.5157], ["N", 0.5, 0.5, 0.5157], ["N", 0.6667, 0.8333, 0.5157], ["N", 0.5, 0.0, 0.5157], ["N", 0.6667, 0.3333, 0.5157], ["N", 0.8333, 0.6667, 0.5157], ["N", 0.8333, 0.1667, 0.5157], ["Ga", 0.0, 0.5, 0.4751], ["Ga", 0.1667, 0.8333, 0.4751], ["Ga", 0.0, 0.0, 0.4751], ["Ga", 0.1667, 0.3333, 0.4751], ["Ga", 0.3333, 0.6667, 0.4751], ["Ga", 0.3333, 0.1667, 0.4751], ["Ga", 0.5, 0.5, 0.4751], ["Ga", 0.6667, 0.8333, 0.4751], ["Ga", 0.5, 0.0, 0.4751], ["Ga", 0.6667, 0.3333, 0.4751], ["Ga", 0.8333, 0.6667, 0.4751], ["Ga", 0.8333, 0.1667, 0.4751], ["N", 0.1667, 0.6667, 0.4618], ["N", 0.3333, 1.0, 0.4618], ["N", 0.1667, 0.1667, 0.4618], ["N", 0.3333, 0.5, 0.4618], ["N", 0.5, 0.8333, 0.4618], ["N", 0.5, 0.3333, 0.4618], ["N", 0.6667, 0.6667, 0.4618], ["N", 0.8333, 1.0, 0.4618], ["N", 0.6667, 0.1667, 0.4618], ["N", 0.8333, 0.5, 0.4618], ["N", 0.0, 0.8333, 0.4618], ["N", 1.0, 0.3333, 0.4618], ["Ga", 0.1667, 0.6667, 0.4211], ["Ga", 0.3333, 1.0, 0.4211], ["Ga", 0.1667, 0.1667, 0.4211], ["Ga", 0.3333, 0.5, 0.4211], ["Ga", 0.5, 0.8333, 0.4211], ["Ga", 0.5, 0.3333, 0.4211], ["Ga", 0.6667, 0.6667, 0.4211], ["Ga", 0.8333, 1.0, 0.4211], ["Ga", 0.6667, 0.1667, 0.4211], ["Ga", 0.8333, 0.5, 0.4211], ["Ga", 0.0, 0.8333, 0.4211], ["Ga", 1.0, 0.3333, 0.4211], ["N", 0.0, 0.5, 0.4078], ["N", 0.1667, 0.8333, 0.4078], ["N", 0.0, 0.0, 0.4078], ["N", 0.1667, 0.3333, 0.4078], ["N", 0.3333, 0.6667, 0.4078], ["N", 0.3333, 0.1667, 0.4078], ["N", 0.5, 0.5, 0.4078], ["N", 0.6667, 0.8333, 0.4078], ["N", 0.5, 0.0, 0.4078], ["N", 0.6667, 0.3333, 0.4078], ["N", 0.8333, 0.6667, 0.4078], ["N", 0.8333, 0.1667, 0.4078], ["Ga", 0.0, 0.5, 0.3671], ["Ga", 0.1667, 0.8333, 0.3671], ["Ga", 0.0, 0.0, 0.3671], ["Ga", 0.1667, 0.3333, 0.3671], ["Ga", 0.3333, 0.6667, 0.3671], ["Ga", 0.3333, 0.1667, 0.3671], ["Ga", 0.5, 0.5, 0.3671], ["Ga", 0.6667, 0.8333, 0.3671], ["Ga", 0.5, 0.0, 0.3671], ["Ga", 0.6667, 0.3333, 0.3671], ["Ga", 0.8333, 0.6667, 0.3671], ["Ga", 0.8333, 0.1667, 0.3671], ["N", 0.1667, 0.6667, 0.3538], ["N", 0.3333, 1.0, 0.3538], ["N", 0.1667, 0.1667, 0.3538], ["N", 0.3333, 0.5, 0.3538], ["N", 0.5, 0.8333, 0.3538], ["N", 0.5, 0.3333, 0.3538], ["N", 0.6667, 0.6667, 0.3538], ["N", 0.8333, 1.0, 0.3538], ["N", 0.6667, 0.1667, 0.3538], ["N", 0.8333, 0.5, 0.3538], ["N", 0.0, 0.8333, 0.3538], ["N", 1.0, 0.3333, 0.3538], ["H", 0.3333, 1.0, 0.3326], ["H", 0.1667, 0.1667, 0.3326], ["H", 0.3333, 0.5, 0.3326], ["H", 0.5, 0.8333, 0.3326], ["H", 0.6667, 0.6667, 0.3326], ["H", 0.6667, 0.1667, 0.3326], ["H", 0.8333, 0.5, 0.3326], ["H", 0.0, 0.8333, 0.3326], ["H", 1.0, 0.3333, 0.3326], ["Ga", 0.9926, 0.4967, 0.0011], ["Ga", 0.1676, 0.8318, 0.0051], ["Ga", 0.0015, 0.0057, 0.9974], ["Ga", 0.1622, 0.3401, 0.0001], ["Ga", 0.3348, 0.668, 0.999], ["Ga", 0.3307, 0.1693, 0.0005], ["Ga", 0.5003, 0.5081, 0.9997], ["Ga", 0.6693, 0.8356, 0.0011], ["Ga", 0.4982, 0.9993, 0.0003], ["Ga", 0.661, 0.3312, 0.9998], ["Ga", 0.8288, 0.6629, 0.0019], ["Ga", 0.8287, 0.1657, 0.0003], ["N", 0.1616, 0.6625, 0.0138], ["N", 0.3309, 0.001, 0.014], ["N", 0.1639, 0.1713, 0.0124], ["N", 0.3311, 0.5027, 0.0136], ["N", 0.5011, 0.8344, 0.0132], ["N", 0.4967, 0.3379, 0.0128], ["N", 0.668, 0.6697, 0.0146], ["N", 0.838, 0.0038, 0.0136], ["N", 0.6632, 0.1664, 0.0138], ["N", 0.8284, 0.4959, 0.0142], ["N", 0.9999, 0.8358, 0.0119], ["N", 0.9945, 0.3336, 0.014], ["Ga", 0.1662, 0.6647, 0.0545], ["Ga", 0.3345, 0.0013, 0.0546], ["Ga", 0.1657, 0.1674, 0.0533], ["Ga", 0.3332, 0.5004, 0.0538], ["Ga", 0.5003, 0.8335, 0.0537], ["Ga", 0.5, 0.3348, 0.0536], ["Ga", 0.6661, 0.6669, 0.0544], ["Ga", 0.8345, 0.001, 0.0537], ["Ga", 0.6668, 0.167, 0.0539], ["Ga", 0.8324, 0.4986, 0.0543], ["Ga", 0.999, 0.8344, 0.0539], ["Ga", 0.9992, 0.333, 0.0541], ["N", 0.0, 0.5, 0.0673], ["N", 0.1667, 0.8333, 0.0673], ["N", 0.0, 0.0, 0.0673], ["N", 0.1667, 0.3333, 0.0673], ["N", 0.3333, 0.6667, 0.0673], ["N", 0.3333, 0.1667, 0.0673], ["N", 0.5, 0.5, 0.0673], ["N", 0.6667, 0.8333, 0.0673], ["N", 0.5, 0.0, 0.0673], ["N", 0.6667, 0.3333, 0.0673], ["N", 0.8333, 0.6667, 0.0673], ["N", 0.8333, 0.1667, 0.0673], ["Ga", 0.0, 0.5, 0.1079], ["Ga", 0.1667, 0.8333, 0.1079], ["Ga", 0.0, 0.0, 0.1079], ["Ga", 0.1667, 0.3333, 0.1079], ["Ga", 0.3333, 0.6667, 0.1079], ["Ga", 0.3333, 0.1667, 0.1079], ["Ga", 0.5, 0.5, 0.1079], ["Ga", 0.6667, 0.8333, 0.1079], ["Ga", 0.5, 0.0, 0.1079], ["Ga", 0.6667, 0.3333, 0.1079], ["Ga", 0.8333, 0.6667, 0.1079], ["Ga", 0.8333, 0.1667, 0.1079], ["N", 0.1667, 0.6667, 0.1212], ["N", 0.3333, 1.0, 0.1212], ["N", 0.1667, 0.1667, 0.1212], ["N", 0.3333, 0.5, 0.1212], ["N", 0.5, 0.8333, 0.1212], ["N", 0.5, 0.3333, 0.1212], ["N", 0.6667, 0.6667, 0.1212], ["N", 0.8333, 1.0, 0.1212], ["N", 0.6667, 0.1667, 0.1212], ["N", 0.8333, 0.5, 0.1212], ["N", 0.0, 0.8333, 0.1212], ["N", 1.0, 0.3333, 0.1212], ["Ga", 0.1667, 0.6667, 0.1619], ["Ga", 0.3333, 1.0, 0.1619], ["Ga", 0.1667, 0.1667, 0.1619], ["Ga", 0.3333, 0.5, 0.1619], ["Ga", 0.5, 0.8333, 0.1619], ["Ga", 0.5, 0.3333, 0.1619], ["Ga", 0.6667, 0.6667, 0.1619], ["Ga", 0.8333, 1.0, 0.1619], ["Ga", 0.6667, 0.1667, 0.1619], ["Ga", 0.8333, 0.5, 0.1619], ["Ga", 0.0, 0.8333, 0.1619], ["Ga", 1.0, 0.3333, 0.1619], ["N", 0.0, 0.5, 0.1752], ["N", 0.1667, 0.8333, 0.1752], ["N", 0.0, 0.0, 0.1752], ["N", 0.1667, 0.3333, 0.1752], ["N", 0.3333, 0.6667, 0.1752], ["N", 0.3333, 0.1667, 0.1752], ["N", 0.5, 0.5, 0.1752], ["N", 0.6667, 0.8333, 0.1752], ["N", 0.5, 0.0, 0.1752], ["N", 0.6667, 0.3333, 0.1752], ["N", 0.8333, 0.6667, 0.1752], ["N", 0.8333, 0.1667, 0.1752], ["Ga", 0.0, 0.5, 0.2159], ["Ga", 0.1667, 0.8333, 0.2159], ["Ga", 0.0, 0.0, 0.2159], ["Ga", 0.1667, 0.3333, 0.2159], ["Ga", 0.3333, 0.6667, 0.2159], ["Ga", 0.3333, 0.1667, 0.2159], ["Ga", 0.5, 0.5, 0.2159], ["Ga", 0.6667, 0.8333, 0.2159], ["Ga", 0.5, 0.0, 0.2159], ["Ga", 0.6667, 0.3333, 0.2159], ["Ga", 0.8333, 0.6667, 0.2159], ["Ga", 0.8333, 0.1667, 0.2159], ["N", 0.1667, 0.6667, 0.2292], ["N", 0.3333, 1.0, 0.2292], ["N", 0.1667, 0.1667, 0.2292], ["N", 0.3333, 0.5, 0.2292], ["N", 0.5, 0.8333, 0.2292], ["N", 0.5, 0.3333, 0.2292], ["N", 0.6667, 0.6667, 0.2292], ["N", 0.8333, 1.0, 0.2292], ["N", 0.6667, 0.1667, 0.2292], ["N", 0.8333, 0.5, 0.2292], ["N", 0.0, 0.8333, 0.2292], ["N", 1.0, 0.3333, 0.2292], ["H", 0.3333, 1.0, 0.2504], ["H", 0.1667, 0.1667, 0.2504], ["H", 0.3333, 0.5, 0.2504], ["H", 0.5, 0.8333, 0.2504], ["H", 0.6667, 0.6667, 0.2504], ["H", 0.6667, 0.1667, 0.2504], ["H", 0.8333, 0.5, 0.2504], ["H", 0.0, 0.8333, 0.2504], ["H", 1.0, 0.3333, 0.2504], ["O", 0.4894, 0.4949, 0.6235], ["O", 0.2633, 0.3158, 0.7362], ["O", 0.1233, 0.0305, 0.672], ["Ge", 0.3989, 0.666, 0.6823], ["O", 0.1767, 0.5617, 0.9189], ["O", 0.004, 0.0538, 0.7193], ["O", 0.873, 0.6764, 0.8264], ["O", 0.3067, 0.7502, 0.6916], ["Ti", 0.1986, 0.1192, 0.9335], ["O", 0.2713, 0.0794, 0.7734], ["O", 0.8065, 0.5008, 0.911], ["O", 0.3673, 0.6917, 0.6198], ["Ge", 0.8011, 0.1636, 0.9279], ["O", 0.7363, 0.7321, 0.9217], ["Ti", 0.9081, 0.6537, 0.7485], ["O", 0.5916, 0.3178, 0.8764], ["O", 0.6702, 0.1132, 0.663], ["O", 0.715, 0.8726, 0.9643], ["O", 0.5415, 0.2908, 0.7619], ["O", 0.1292, 0.9734, 0.9095], ["O", 0.1582, 0.3804, 0.9633], ["O", 0.0837, 0.7569, 0.8738], ["O", 0.1511, 0.8289, 0.621], ["O", 0.7616, 0.3431, 0.8034], ["O", 0.3095, 0.2525, 0.8637], ["Ti", 0.3639, 0.5048, 0.7382], ["O", 0.8221, 0.0243, 0.8264], ["Ge", 0.1465, 0.8239, 0.9067], ["O", 0.3851, 0.1624, 0.9145], ["O", 0.7617, 0.5621, 0.7729], ["O", 0.0176, 0.0094, 0.9578], ["Ge", 0.415, 0.1935, 0.8786], ["O", 0.3132, 0.8483, 0.9131], ["O", 0.6733, 0.5941, 0.8683], ["O", 0.0475, 0.5332, 0.83], ["O", 0.842, 0.3944, 0.6678], ["O", 0.6826, 0.8665, 0.6176], ["Ti", 0.8781, 0.1156, 0.7936], ["Ge", 0.3383, 0.4059, 0.6433], ["O", 0.4944, 0.6304, 0.7092], ["Ge", 0.655, 0.3991, 0.7871], ["O", 0.4741, 0.787, 0.7751], ["O", 0.9083, 0.8746, 0.867], ["Ge", 0.525, 0.8281, 0.6311], ["O", 0.9482, 0.3155, 0.915], ["O", 0.2319, 0.4602, 0.8689], ["O", 0.0297, 0.5286, 0.6214], ["Ti", 0.5191, 0.1622, 0.9422], ["O", 0.9487, 0.1648, 0.6733], ["Ge", 0.8893, 0.58, 0.9419], ["O", 0.6464, 0.155, 0.9183], ["O", 0.8185, 0.0247, 0.9148], ["Ti", 0.8525, 0.2374, 0.6552], ["O", 0.3086, 0.1364, 0.6186], ["Ge", 0.1909, 0.294, 0.8791], ["O", 0.8084, 0.7164, 0.7278], ["O", 0.9945, 0.5323, 0.7709], ["Ti", 0.3413, 0.9157, 0.8344], ["Ge", 0.5598, 0.626, 0.9324], ["O", 0.4843, 0.0188, 0.9634], ["O", 0.4718, 0.5421, 0.7687], ["Ti", 0.0121, 0.8136, 0.8455], ["O", 0.5873, 0.2877, 0.6995], ["Ge", 0.9448, 0.4363, 0.8018], ["O", 0.8209, 0.864, 0.6804], ["Ge", 0.4154, 0.2075, 0.6868], ["O", 0.7184, 0.0569, 0.7746], ["Ge", 0.0059, 0.6614, 0.6341], ["O", 0.8447, 0.4729, 0.7252], ["O", 0.058, 0.9986, 0.8271], ["Ti", 0.684, 0.6057, 0.8313], ["Ge", 0.5486, 0.1262, 0.6418], ["O", 0.8432, 0.1835, 0.963], ["Ge", 0.9446, 0.0265, 0.8494], ["O", 0.4959, 0.5813, 0.9658], ["O", 0.4748, 0.7111, 0.9182], ["O", 0.8571, 0.6583, 0.622], ["O", 0.5232, 0.4674, 0.9161], ["O", 0.0728, 0.4903, 0.6997], ["Ge", 0.5366, 0.9651, 0.7774], ["O", 0.4968, 0.9745, 0.6202], ["O", 0.0181, 0.085, 0.7775], ["Ti", 0.0356, 0.466, 0.7364], ["O", 0.3738, 0.0387, 0.862], ["Ge", 0.1253, 0.6691, 0.6953], ["O", 0.2979, 0.5096, 0.6659], ["O", 0.0812, 0.7009, 0.7282], ["O", 0.1874, 0.2572, 0.9148], ["O", 0.9791, 0.2969, 0.8018], ["O", 0.8007, 0.6258, 0.9649], ["Ti", 0.2211, 0.5696, 0.8414], ["Ge", 0.4696, 0.6516, 0.7945], ["Ti", 0.1628, 0.0009, 0.6361], ["O", 0.478, 0.9983, 0.8087], ["O", 0.6312, 0.3142, 0.9622], ["O", 0.3308, 0.1231, 0.7178], ["O", 0.0228, 0.1862, 0.8658], ["Ge", 0.7536, 0.4298, 0.6931], ["O", 0.5443, 0.8013, 0.6663], ["Ge", 0.9726, 0.0278, 0.6831], ["O", 0.7146, 0.5609, 0.6824], ["Ti", 0.0807, 0.1896, 0.7433], ["O", 0.6099, 0.7091, 0.8173], ["O", 0.4012, 0.0781, 0.6633], ["Ti", 0.1082, 0.9681, 0.7899], ["Ti", 0.8347, 0.905, 0.9379], ["O", 0.0353, 0.7029, 0.6697], ["O", 0.3657, 0.3185, 0.6721], ["O", 0.018, 0.9905, 0.6193], ["O", 0.8537, 0.2126, 0.6195], ["Ge", 0.6543, 0.4766, 0.8942], ["O", 0.9834, 0.282, 0.7431], ["O", 0.3183, 0.1517, 0.9627], ["Ti", 0.7089, 0.7032, 0.6982], ["O", 0.1896, 0.3219, 0.6227], ["O", 0.0454, 0.7339, 0.9356], ["Ge", 0.0666, 0.4222, 0.9401], ["O", 0.4666, 0.0095, 0.7496], ["O", 0.0058, 0.8188, 0.7707], ["Ge", 0.3275, 0.714, 0.9302], ["O", 0.2325, 0.5452, 0.7445], ["O", 0.5798, 0.4347, 0.8161], ["O", 0.6126, 0.2742, 0.6218], ["O", 0.3065, 0.7244, 0.9655], ["O", 0.9658, 0.4875, 0.9607], ["O", 0.3263, 0.7559, 0.8478], ["O", 0.3098, 0.5531, 0.8117], ["Ge", 0.4088, 0.1306, 0.7495], ["O", 0.172, 0.8692, 0.8185]]}, "definitions": "The barrier for holes is the channel's valence edge less the insulator's, and that for electrons is the insulator's conduction edge less the channel's. By our own rule, the glass's valence edge passes over one filled level for every 20 anions, which in oxides usually puts it 0.2 to 0.7 eV under the highest, and with nitrogen can put it further. Its conduction edge passes over up to as many empty levels that are spread over fewer than ten atoms.", "run_times": ["r²SCAN and HSE06 on the channel's crystal (4 atoms): 11 s on 16 vCPUs (Intel Xeon).", "melt, quench and vibrations of the glass with PET-MAD, 6 runs (111 atoms): 1,982 to 6,441 s each on 4 vCPUs (AMD EPYC).", "r²SCAN relaxation of the glass in the DFT code, 6 runs (111 atoms): 263 to 466 s each on 16 vCPUs (Intel Xeon).", "levels of the glass in the DFT code, once with HSE06 and twice with dielectric-dependent PBE0, 6 runs (111 atoms): 652 to 843 s each on 16 vCPUs (Intel Xeon).", "melt and quench of the insulator on the channel with PET-MAD, 10 runs (297 atoms): 1,392 to 2,674 s each on 16 vCPUs (AMD EPYC).", "r²SCAN relaxation of the stack in the DFT code, 10 runs (387 atoms): 371 to 1,513 s each on 16 vCPUs (AMD EPYC, Intel Xeon)."]}